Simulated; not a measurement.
{"formula": "Pd7Cu2Au3", "space_group": "Fmmm", "property": "orbital make-up of the electronic states", "method": {"name": "r²SCAN, with Löwdin's projections of the states", "program": "our DFT code", "known_error": "In our tests on 61 crystals, our DFT code and VASP agreed within 0.05 eV on a centre and 1 point on a share nine times in ten, but another choice of orbitals often changes a share by 10 to 60% of itself, and typically moves a centre by 0.1 eV, or by 0.3 for an early metal's d and 0.7 for a metal's p."}, "notes": ["Our DFT code projects the states on free atoms' orbitals, made orthogonal by Löwdin's method, and our own script averages over energy, so counts and shares are approximate.", "A shell's centre is the mean energy of the middle 80% of its filled states, over all its element's atoms, and its marks are the means around their 10% and 90% points. Its count includes its share of the bonds, so a formally empty shell has one too.", "Energies are from the Fermi level, and states are counted down to −12 eV. A shell may have gaps between its marks, so its centre is a mean and needn't be a level. Weight in a distant band can pull a mark far out, and the centre too.", "Densities of states are of both spins, and are converged to about 5%, except beside narrow peaks and in dips. Those at the Fermi level are averaged over about 0.1 eV, so beside a steep edge they take in its tail.", "The rest of the states lies in shells that aren't named, such as most elements' outer s, or in no orbital, as between the atoms. Most metals' empty p shells aren't projected on, so their neighbours' counts and shares take in part of that weight.", "These states are calculated without spin–orbit coupling, which would split Au 5d."], "values": {"filled_shells": {"Pd 4d": {"electrons_per_atom": 9.4, "centre_eV": -2.28, "lower_mark_eV": -4.8, "upper_mark_eV": -0.5}, "Cu 3d": {"electrons_per_atom": 9.8, "centre_eV": -1.96, "lower_mark_eV": -3.5, "upper_mark_eV": -0.8}, "Au 5d": {"electrons_per_atom": 9.7, "centre_eV": -4.14, "lower_mark_eV": -5.4, "upper_mark_eV": -1.3}}, "states_at_the_fermi_level_per_eV_per_atom": 0.63, "mean_states_per_eV_per_atom_in_ranges_from_the_fermi_level": {"−1.5 to 0 eV": 1.87, "−0.3 to 0 eV": 1.16, "0 to 0.3 eV": 0.45, "0 to 1.5 eV": 0.32}, "shares_at_the_fermi_level_percent": {"Pd 4d": 75, "Au 5d": 7, "Cu 3d": 4, "the rest": 14}, "states_at_the_fermi_level_per_eV_per_atom_of_its_element": {"Pd 4d": 0.8, "Cu 3d": 0.14, "Au 5d": 0.18}}, "structure": {"cell": {"a": 5.494, "b": 7.981, "c": 16.474}, "sites": [["Pd", "4a", 0, 0, 0], ["Pd", "8f", 0.25, 0.25, 0.25], ["Pd", "16j", 0.25, 0.25, 0.0852], ["Cu", "8i", 0, 0, 0.3338], ["Au", "4b", 0, 0, 0.5], ["Au", "8i", 0, 0, 0.1695]], "relaxed_in": "r²SCAN", "starting_structure": "a calculated one from the Alexandria database"}, "ground_state": {"method": "r²SCAN", "program": "our DFT code", "energy_above_hull_meV_per_atom": 11, "magnetic_order": "none"}, "notes_on_the_results": {"notes": ["Within 1.5 eV of the Fermi level the density of states, per eV and atom and averaged over about 0.1 eV, is highest (2.18) at −0.95 eV. Within 1.5 eV of the Fermi level it is lowest (0.22) at +1.45 eV."]}, "run_times": {"this_property": ["Our DFT code, r²SCAN single point with density of states (12 atoms, 8×8×8 k-mesh, 15×15×15 k-mesh for the density of states): 65 s on 16 vCPUs (AMD EPYC)."]}}